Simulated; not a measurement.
{"material": "amorphous In₇₁Si₂₉ oxide", "nominal_atomic_percent": {"In": 26.84, "O": 62.19, "Si": 10.96}, "how_its_cells_were_made": "The learned potential PET-MAD-S 1.6 cooled 6 melts of about 100 atoms (starting temperature 3400 to 4000 K) at 74 to 89 K/ps, with its pressure corrected to DFT's, to 45% of their starting temperature, and then to 300 K in a few ps. VASP, in r²SCAN+rVV10 without spin, then relaxed each glass's atoms and volume at 0 K. Springs kept the hot anions from pairing. So fast a quench leaves more disorder than a real glass has, and the composition may really crystallise or unmix.", "cell": "Number 4 of 6. One cell's values scatter about the glass's.", "atoms_in_the_cell": {"In": 28, "O": 64, "Si": 11}, "structure": {"method": "A learned potential's quench, last relaxed in r²SCAN+rVV10 by our DFT code.", "cubic_cell_side_angstrom": 11.001, "positions_angstrom": {"In": [[10.63, 2.63, 8.1], [10.56, 5.06, 4.62], [2.84, 8.9, 1.04], [5.91, 5.62, 0.57], [2.4, 4.61, 10.33], [5.79, 5.17, 7.89], [8.32, 0.84, 1.87], [8.77, 5.88, 7.12], [7.42, 2.28, 7.07], [8.88, 7.64, 2.17], [0.4, 2.84, 2.16], [5.0, 1.45, 3.32], [7.95, 4.02, 2.06], [6.86, 5.58, 4.51], [5.71, 2.04, 0.22], [4.77, 0.02, 6.66], [2.42, 8.28, 8.58], [10.49, 1.35, 5.0], [10.75, 8.5, 5.24], [1.1, 5.46, 7.63], [2.63, 9.76, 4.19], [5.89, 8.82, 3.43], [2.54, 2.46, 5.33], [10.8, 10.41, 10.31], [1.09, 10.89, 7.32], [2.59, 1.2, 0.01], [3.74, 4.81, 2.75], [8.22, 10.03, 7.6]], "O": [[0.37, 3.16, 4.26], [3.85, 8.55, 10.2], [4.07, 2.04, 9.77], [2.36, 7.02, 1.67], [0.44, 0.9, 9.06], [6.43, 8.96, 10.25], [4.07, 4.64, 0.62], [6.66, 2.26, 2.16], [5.48, 6.52, 9.69], [10.3, 9.65, 7.32], [5.86, 4.91, 2.75], [4.19, 1.17, 1.37], [6.05, 6.69, 6.33], [3.87, 4.34, 8.27], [7.67, 5.32, 8.85], [1.43, 9.65, 2.43], [8.76, 10.03, 9.76], [1.0, 1.84, 6.5], [7.32, 7.47, 3.65], [0.61, 7.56, 7.1], [9.43, 2.63, 1.57], [10.43, 6.44, 8.96], [9.82, 7.52, 0.29], [10.01, 9.28, 3.35], [9.44, 4.74, 10.63], [1.62, 2.88, 0.51], [7.8, 9.96, 5.55], [6.46, 10.81, 3.39], [1.63, 4.73, 2.54], [2.95, 10.02, 7.52], [3.46, 7.2, 6.61], [7.11, 0.48, 0.09], [4.95, 9.08, 5.44], [5.24, 8.51, 7.98], [0.45, 8.72, 9.35], [9.59, 6.78, 5.36], [5.96, 2.99, 8.34], [1.91, 10.34, 10.85], [1.2, 3.78, 8.83], [6.41, 1.37, 5.34], [3.63, 0.51, 4.79], [8.67, 2.84, 8.94], [2.31, 6.34, 9.1], [10.32, 4.47, 6.81], [3.96, 6.27, 4.24], [3.82, 3.1, 3.94], [0.63, 5.66, 0.33], [4.08, 9.26, 2.66], [9.29, 1.4, 6.75], [1.78, 5.35, 5.59], [6.96, 3.76, 10.86], [10.16, 10.77, 1.22], [8.62, 4.56, 3.92], [10.74, 6.45, 2.78], [7.19, 4.43, 6.35], [1.82, 7.86, 4.64], [8.79, 7.9, 7.89], [3.82, 1.92, 7.07], [6.52, 0.25, 7.8], [7.84, 9.41, 1.38], [0.81, 10.36, 5.26], [8.69, 0.93, 3.95], [0.36, 0.85, 3.12], [7.78, 6.02, 1.26]], "Si": [[8.2, 4.11, 9.8], [5.27, 8.12, 9.57], [10.44, 8.09, 8.18], [2.72, 6.63, 5.2], [10.99, 10.35, 2.57], [1.05, 6.11, 1.88], [4.35, 2.78, 8.33], [4.96, 7.87, 6.51], [10.24, 6.17, 10.57], [7.41, 0.24, 4.68], [7.56, 9.92, 10.87]]}}, "density": {"method": "The volume that VASP's r²SCAN+rVV10 gave after the learned potential's quench.", "known_error": "It was 4% from the measured density (root mean square) in 45 oxide glasses and dense films.", "g_per_cm3": 5.67}, "thermal_conductivity": {"method": "Calculated by the harmonic theory of Allen and Feldman, in r²SCAN+rVV10 without spin, by our plane-wave PAW DFT code. That relaxed the cell's atoms again at its volume, to 0.003 eV/Å, and found its force constants by perturbation theory, at 500 eV and Γ. They were interpolated to 4×4×4 wavevectors, with the long-ranged forces of the Born charges. A mode's diffusivity sums its couplings to the others by the heat flux, and we gave that sum's delta function a Gaussian's standard deviation of 1.1 meV, which is four spacings of the lower half of the modes. The modes have Bose–Einstein statistics, and the structure is frozen at every temperature. Anharmonicity, the long free paths of sound waves, any electrons' heat and a film's interfaces are left out.", "known_error": "It usually reads low, and it failed its check on films. For about 55 bulk oxide glasses at room temperature, it gave a median 0.8 of the measured value, and 0.65 to 1.1 for eight in ten. About a quarter of those were measured as diffusivities, which we multiplied by our own heat capacities. For 19 oxide and nitride films the median was 0.8 too, but that range was 0.5 to 1.6, and it predicted the changes between one laboratory's films no better than assuming none. In–Zn and In–Ga–Zn oxides read 0.45 to 0.75, and no oxide of Hf or Zr could be checked. Other temperatures are nearly unchecked, and the cold values can be much lower still, as Si₃N₄'s was at 100 K.", "cautions": ["Some of these results are doubtful; see the notes after them."], "at_300_k_w_per_m_k": 0.706, "along_x_y_and_z_at_300_k_w_per_m_k": [0.717, 0.673, 0.728], "by_temperature_w_per_m_k": {"100 K": 0.414, "150 K": 0.534, "200 K": 0.613, "250 K": 0.668, "300 K": 0.706, "400 K": 0.753, "500 K": 0.78, "600 K": 0.796}, "notes_on_the_results": {"cautions": ["In this cell, some interpolated modes away from Γ are imaginary, and are left out."]}}, "dielectric_response": {"method": "Perturbation theory in r²SCAN+rVV10 by our DFT code, on a shifted 2×2×2 mesh, with the ions' part from the harmonic modes at Γ. One soft mode can dominate that part in a cell.", "known_error": "These weren't themselves checked against measurements. In 356 oxide cells both constants were a median 2% above those of a method in VASP, whose static constant erred by about 25% against measured oxides. That one was 1.6 to 1.8 times too high for five of nine films with much La or Zr, and only 0.4 to 0.6 of the four highest measured constants, those of Nb₂O₅, SrTa₂O₆, LaLuO₃ and a bismuth borate.", "electronic_dielectric_constant": 3.79, "static_dielectric_constant": 13.3, "mean_born_charges_e": {"In": 3.24, "O": -1.99, "Si": 3.3}}, "run_times": ["r²SCAN+rVV10 relaxation, perturbation theory with a field and Allen–Feldman sums in our DFT code (103 atoms): 643 s on 16 vCPUs (AMD EPYC)."]}